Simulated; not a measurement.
{"fragment": "F", "formula": "F", "covered_by": "CO*, 4 in the cell, or 3.9 a nm²", "face": "Ir(111)", "about": "Part of a network of reactions for the thermal atomic layer deposition of Ir on itself. The slab was cut from the crystal at rev-vdW-DF2's lattice (a = 3.859 Å), and is 11.1 Å thick, with its lowest 67% of atoms held. In rev-vdW-DF2's tests of this slab with Cl, CO and an adatom, a finer k-mesh than the energies' moved an energy of adsorption by up to 0.02 eV (1.0%), a wider cell (where the site was the same) by 0.05 eV (2.3%), and more held layers by 0.06 eV (2.9%), where the percentages are of those energies' mean size.", "method": "Plane-wave PAW DFT in our DFT code. rev-vdW-DF2 made the structures and vibrations, from starts that learned potentials proposed, and r²SCAN+rVV10, optB88-vdW and RPBE are single points on those structures. optB88-vdW is close kin to rev-vdW-DF2, so their agreement shows little. RPBE has no dispersion, so it binds large fragments too weakly, to the slab and to each other. A star marks what is adsorbed. Energies are electronic, with no zero-point energy unless they say so. PET-MAD ran with D3 dispersion. The slab is Ir96, with its lowest 64 atoms held, in a cell of 1.03 nm² by 27.5 Å, with a dipole correction. Its k-mesh is 2×2 shifted for structures and 3×3 shifted for energies, which are extrapolated from a Gaussian smearing of 0.2 eV. Each energy had a search for lower electronic states. rev-vdW-DF2's also tested for a magnet, and the other methods have spin only where it found one. In a bond or a structure the slab's atoms are marked (s) and the layer's (l), and z is from the slab's highest atom under the layer alone. Atoms count as bonded within 1.22 times the sum of their covalent radii plus 0.1 Å, and hollows of different stacking aren't told apart. Wavenumbers are with the slab held still, so by the reduced mass the stretch of a bond to one of its atoms is too low, by up to about half where that atom is much the lighter. The layer is held still too, so the stretch of a heavy atom's bond to one of its light atoms can be several times too low. The layer's copies are spectators, and whatever the equation names is added to them. Every structure has that same count, which stay whole on the slab but are arranged anew, and its energy is taken against the layer alone, as its own search arranged it, which needn't be the lowest way. What is added can squeeze the spectators into the rest of a small cell, which can cost more than on a wide face at this coverage. Only a metal atom that is added, bare or in a complex, may bond to spectators, and not if one of its ligands is their like. Any other bond to one counts as another species, and so as another step. Whether such a layer would form, or last at a process's temperature, isn't tested here.", "the_layer_alone_in_rev-vdW-DF2": {"copies_by_their_bonds": {"C to 1 Ir": 4}}, "known_errors": ["Against 9 binding energies of H, O and small molecules on Ru, Rh and Ir, derived from measurements, the mean absolute error was 0.33 eV (29% of the mean size) in rev-vdW-DF2, 0.49 (43%) in r²SCAN+rVV10, 0.33 (29%) in optB88-vdW and 0.29 (25%) in RPBE. In rev-vdW-DF2, all of them were too strong. RPBE's error is mostly that of NH₃ and two alkanes, which it binds too weakly or not at all. In rev-vdW-DF2, 7 differences between them of over 0.2 eV (0.61 on average) were 25% off, and 100% had the right sign. So rev-vdW-DF2 missed our pass mark (0.2 eV and 25%, with differences under 50% off and 85% right in sign). Trends between faces are barely tested. No measured case had a halogen, a precursor or a large ligand, or was on Mo or a compound.", "That check is of clean faces. Among spectators only two values were checked, water's binding among O on Ru and CO's barrier to burning among O on Rh (with 0.44 of a layer, against the measured 0.5), and the mean absolute error was 0.18 eV (20% of the mean size) in rev-vdW-DF2, 0.33 (37%) in r²SCAN+rVV10, 0.18 (21%) in optB88-vdW and 0.27 (30%) in RPBE. These are too few for a pass.", "A lower arrangement may exist. A fragment that is no step's reactant has seldom had such a start.", "Of 161 random states and tops on covered faces, a search twice as long from another seed found one lower by over 0.1 eV for 29 (18%), by 1.12 eV at most, and only a higher one for 25. It found one for 1 of the 2 that had none.", "In 14 random cases with no spin in the narrower cells, VASP's r²SCAN+rVV10 gave the saddles' heights over their two ends within 0.008 eV of this program's on average (1.0% of their mean size), and 0.04 eV at worst."], "search": "The learned potential PET-MAD relaxed 56 starts, and then 32 changes to the lowest. Another learned potential relaxed the lowest again. DFT relaxed 5 of the proposed structures.", "reaction": "F(g) → F*", "its_energy_eV": {"covered": {"rev-vdW-DF2": -3.65, "r²SCAN+rVV10": -3.57, "optB88-vdW": -3.62, "RPBE": -3.09, "range": "0.56 eV, 16% of their mean size (0.08 eV without RPBE)", "signs": "agree"}, "clean": {"rev-vdW-DF2": -3.64, "r²SCAN+rVV10": -3.52, "optB88-vdW": -3.62, "RPBE": -3.18}}, "rise_from_the_clean_face_eV": {"rev-vdW-DF2": -0.01, "r²SCAN+rVV10": -0.05, "optB88-vdW": -0.01, "RPBE": 0.1, "range": "0.15 eV, of values near zero (0.04 eV without RPBE)", "signs": "differ, but only by RPBE's"}, "in_rev-vdW-DF2": {"bonded": "F to 1 Ir", "bonded_on_the_clean_face": "F to 1 Ir", "bonds_to_the_slab_Å": {"F1–Ir(s)": [1.98]}, "bader_charge_e": -0.59, "work_function_eV": {"the_layer_alone": 5.99, "with_it": 6.2}, "wavenumbers_cm-1": "123 153 473", "to_the_nearest_spectators_Å": ["F1–C(l) 2.86", "F1–C(l) 2.86", "F1–C(l) 4.61"], "structure_Å": "F1 0.00 0.00 1.78; Ir(s) -0.06 -0.10 -0.19; C(l) 1.33 -2.53 1.82; C(l) -2.86 -0.12 1.83; C(l) 4.03 2.24 1.84"}, "run_times": ["a search for a fragment's layers with the learned potential PET-MAD (136 atoms): 3,047 s on 16 vCPUs (AMD EPYC).", "anneals by molecular dynamics, and relaxations with a learned potential, and not DFT (104 atoms): 102 s on one shared H100.", "relaxations with a learned potential, and not DFT, 2 runs (104 to 105 atoms): 1 s each on one shared H100.", "rev-vdW-DF2 relaxation of a slab in our DFT code, 10 runs (104 to 105 atoms): 62 to 278 s each on 16 vCPUs (AMD EPYC, Intel Xeon).", "rev-vdW-DF2 single point on a slab in our DFT code, with a search for lower electronic states, 3 runs (104 to 105 atoms): 61 to 728 s each on 16 vCPUs (AMD EPYC, Intel Xeon).", "a search for a fragment's poses with the learned potential PET-MAD (97 atoms): 52 s on 16 vCPUs (AMD EPYC).", "a search for a fragment's poses among spectators with the learned potential PET-MAD (105 atoms): 115 s on 16 vCPUs (AMD EPYC).", "r²SCAN+rVV10 single point on a slab in our DFT code, with a search for lower electronic states, 2 runs (104 to 105 atoms): 226 to 782 s each on 16 vCPUs (AMD EPYC, Intel Xeon).", "optB88-vdW single point on a slab in our DFT code, with a search for lower electronic states, 2 runs (104 to 105 atoms): 69 to 549 s each on 16 vCPUs (AMD EPYC, Intel Xeon).", "RPBE single point on a slab in our DFT code, with a search for lower electronic states, 2 runs (104 to 105 atoms): 55 to 73 s each on 16 vCPUs (AMD EPYC).", "rev-vdW-DF2 force constants of an adsorbate by finite differences in our DFT code (105 atoms): 265 s on 16 vCPUs (Intel Xeon)."]}